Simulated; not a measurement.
{"material": "I4₁/amd Mo₂N(100) on P6₃/mmc Nb₄AlC₃(0001)", "family": "joints between two conductors", "design": {"substrate": "Nb4AlC3", "film": "Mo2N", "fit": 1}, "method": "One abrupt interface between two stoichiometric slabs in vacuum, at 0 K, with the film strained to the substrate. Indices are on the axes of each space group's standard setting. Each crystal was relaxed beforehand in r²SCAN+rVV10 in VASP. The learned potential PET-MAD ranked its faces and endings, and with D3 chose the arrangement, and but for magnetic metals and some other magnets set the film's thinning and inner displacements and each slab's far face, which DFT holds as they are. r²SCAN+rVV10 in our DFT code (PAW, 480 eV, dipole correction) relaxed up to 6 Å on each side of the interface, and the same atoms of each slab alone, for up to three pairs of endings. The values are those of the pair with the highest work of separation less the cost of its two cuts, which is the potential's less what the bare slabs gain in DFT.", "check_against_measurements": {"summary": "The works were compared with published values for 30 pairs. The 6 pairs of solid elements, whose values rest on estimated surface energies, were 0.27 J/m² off (root mean square), but the 24 of a metal on a carbide, nitride or boride, mostly measured as liquid drops and then raised by 28% (the median by which the solid metals' calculated surface energies exceed their liquids' measured surface tensions), were 1.3 J/m² too high on average, and their differences hardly beat predicting none (1.15 against 1.26 J/m²). The work functions of 41 faces, nearly all of elements, were 0.31 eV off, and 0.11 eV too low on average. Works between other compounds, and the distance, are unchecked. About a fifth of the library was added after this comparison: most of its magnets, ordered alloys and semimetals, every crystal of over 24 atoms, and those with Pr, Nd or a noble gas.", "properties": {"work of separation": {"bar": "missed, with an error in a change of 1.18 J/m², against a bar of 0.45 and 1.44 for predicting no change", "least_change_taken_as_resolved": "1.45 J/m²"}, "contact potential": {"bar": "missed, with an error in a change of 0.41 eV, against a bar of 0.30 and 0.82 for predicting no change", "least_change_taken_as_resolved": "0.45 eV"}}}, "warnings": ["Nothing tests how far the two crystals would react in time, or whether this interface could be grown. Other faces, endings or oxygen contents can give very different values."], "substrate": {"formula": "Nb4AlC3", "space_group": "P6_3/mmc", "lattice_lengths_A": [3.135, 3.135, 24.262], "face": "(0001)", "cells_in_the_ending": 1, "outer_planes_before_relaxing": "Nb, C at 1.2 Å, Nb at 2.5 Å", "on_the_relaxed_bare_face": "each element's outermost atom lies at a depth of 0.0 Å for Nb, 1.1 Å for C and 9.8 Å for Al", "bare_work_function_eV": 4.6}, "film": {"formula": "Mo2N", "space_group": "I4_1/amd", "lattice_lengths_A": [4.255, 4.255, 7.913], "face": "(100)", "cells_in_the_ending": 1, "outer_planes_before_relaxing": "Mo₄N₂, Mo₄N₂ at 2.1 Å", "on_the_relaxed_bare_face": "each element's outermost atom lies at a depth of 0.0 Å for N and 0.2 Å for Mo", "note": "The lattice lengths are the unstrained crystal's, and the bare levels the strained film's.", "bare_work_function_eV": 4.02}, "fit": "3 cells of Mo₂N(100) on 12 of Nb₄AlC₃(0001), with [011] along [11-20], in 102.2 Å² and 204 atoms; the film is strained by +4.7% and −3.4% in the plane and −0.3% along its normal", "values": {"work_of_separation_J_per_m2": 4.2, "shortest_distance_across_A": 2.2, "contact_potential_eV": -0.58}, "standard_errors": {}, "definitions": {"work_of_separation_J_per_m2": "The energy to part the interface into two relaxed slabs, with the film still strained.", "shortest_distance_across_A": "The shortest distance between an atom of the substrate and one of the film.", "contact_potential_eV": "The film's work function less the substrate's, on the bare faces that join."}, "search": ["the learned potential PET-MAD, with D3's dispersion, relaxed 32 placings of 2 pairs of endings, and has a work of separation of 4.62 J/m² for this one", "Nb₄AlC₃ ends, before relaxing and in one cell of its face, in Nb, C at 1.2 Å, Nb at 2.5 Å", "Mo₂N ends, before relaxing and in one cell of its face, in Mo₄N₂, Mo₄N₂ at 2.1 Å"], "other_endings": ["in the same DFT with Nb₄AlC₃ ending in Al, Nb at 2.3 Å, which ranks 0.61 J/m² behind: contact potential −0.25 eV and work of separation 3.58 J/m², with a bare work function of 4.27 eV for Nb₄AlC₃ and N–Al nearest across (its joined cell's furthest atom, of Al, moved 2.12 Å; less sure, for a rearranged joined cell)"], "bonding": "shortest distance across 2.20 Å (N–Nb, the film's atom first); contacts within 1.17 times their covalent radii and 0.7 Å of both atoms' shortest: N–Nb 7.8 per nm² at 2.20–2.49 Å, Mo–Nb 13.7 per nm² at 2.66–3.40 Å", "structure": {"cell_A": [[-9.406, 0.0, 0.0], [3.135, -10.861, 0.0], [0.0, 0.0, 36.0]], "symbols": "Al Nb C Nb C Nb C Nb Al Nb C Nb C Nb C Nb Al Nb C Nb C Nb C Nb Al Nb C Nb C Nb C Nb Al Nb C Nb C Nb C Nb Al Nb C Nb C Nb C Nb Al Nb C Nb C Nb C Nb Al Nb C Nb C Nb C Nb Al Nb C Nb C Nb C Nb Al Nb C Nb C Nb C Nb Al Nb C Nb C Nb C Nb Al Nb C Nb C Nb C Nb Mo Mo Mo Mo N N Mo Mo Mo Mo N N Mo Mo Mo Mo N N Mo Mo Mo Mo N N Mo Mo Mo Mo N N Mo Mo Mo Mo N N Mo Mo Mo Mo N N Mo Mo Mo Mo N N Mo Mo Mo Mo N N Mo Mo Mo Mo N N Mo Mo Mo Mo N N Mo Mo Mo Mo N N Mo Mo Mo Mo N N Mo Mo Mo Mo N N Mo Mo Mo Mo N N Mo Mo Mo Mo N N Mo Mo Mo Mo N N Mo Mo Mo Mo N N", "substrate_atoms": 96, "positions_from_the_learned_potential_A": [[-3.13, -7.24, 6.53], [-4.71, -8.14, 8.73], [-4.7, -6.34, 9.91], [-3.14, -7.24, 11.21], [-4.71, -8.17, 12.53], [-4.66, -6.38, 13.84], [-3.11, -7.26, 15.16], [-4.69, -8.18, 16.34], [-4.7, -4.53, 6.53], [-6.27, -5.43, 8.73], [-6.27, -3.62, 9.91], [-4.71, -4.52, 11.21], [-6.27, -5.46, 12.53], [-6.25, -3.64, 13.8], [-4.61, -4.58, 15.07], [-6.13, -5.41, 16.27], [-6.27, -1.81, 6.53], [-7.84, -2.71, 8.73], [-7.84, -0.91, 9.91], [-6.27, -1.81, 11.21], [-7.83, -2.71, 12.53], [-7.87, -0.88, 13.85], [-6.27, -1.83, 15.14], [-7.81, -2.7, 16.27], [0.01, -7.24, 6.53], [-1.57, -8.14, 8.73], [-1.57, -6.34, 9.91], [-0.0, -7.24, 11.21], [-1.58, -8.14, 12.54], [-1.55, -6.34, 13.89], [-0.02, -7.21, 15.25], [-1.62, -8.14, 16.51], [-1.56, -4.53, 6.53], [-3.14, -5.43, 8.73], [-3.14, -3.62, 9.91], [-1.57, -4.52, 11.21], [-3.12, -5.44, 12.53], [-3.09, -3.63, 13.83], [-1.53, -4.51, 15.15], [-3.05, -5.45, 16.39], [-3.13, -1.81, 6.53], [-4.71, -2.71, 8.73], [-4.7, -0.91, 9.91], [-3.14, -1.81, 11.21], [-4.69, -2.71, 12.53], [-4.72, -0.88, 13.88], [-3.16, -1.77, 15.15], [-4.7, -2.82, 16.24], [-1.56, -9.96, 6.53], [-3.14, -10.86, 8.73], [-3.14, -9.05, 9.91], [-1.57, -9.96, 11.21], [-3.14, -10.86, 12.53], [-3.13, -9.07, 13.88], [-1.62, -9.96, 15.24], [-6.35, -0.07, 16.39], [-6.27, -7.24, 6.53], [1.57, -8.14, 8.73], [1.57, -6.34, 9.91], [-6.27, -7.24, 11.21], [1.55, -8.15, 12.55], [1.56, -6.34, 13.9], [-6.27, -7.26, 15.18], [1.56, -8.05, 16.51], [-7.83, -4.53, 6.53], [-0.0, -5.43, 8.73], [-0.0, -3.62, 9.91], [-7.84, -4.52, 11.21], [0.0, -5.43, 12.54], [0.01, -3.62, 13.85], [-7.79, -4.52, 15.19], [0.0, -5.34, 16.41], [0.01, -1.81, 6.53], [-1.57, -2.71, 8.73], [-1.57, -0.91, 9.91], [-0.0, -1.81, 11.21], [-1.55, -2.69, 12.53], [-1.58, -0.88, 13.88], [-0.01, -1.78, 15.19], [-1.6, -2.66, 16.31], [1.57, -9.96, 6.53], [-0.0, -10.86, 8.73], [-0.0, -9.05, 9.91], [1.57, -9.96, 11.21], [-0.01, -10.84, 12.55], [-0.03, -9.03, 13.94], [1.47, -9.9, 15.25], [-3.23, -0.04, 16.5], [-4.7, -9.96, 6.53], [3.13, -10.86, 8.73], [-6.27, -9.05, 9.91], [-4.71, -9.96, 11.21], [3.12, -10.85, 12.53], [-6.3, -9.04, 13.88], [-4.74, -9.98, 15.19], [3.0, -10.8, 16.39], [-4.41, -9.19, 29.2], [2.26, -10.14, 29.2], [-6.56, -1.13, 29.13], [-3.95, -0.09, 29.13], [-3.18, -7.5, 29.47], [-2.11, -0.97, 29.47], [-4.68, -2.05, 27.19], [-2.7, -10.04, 27.19], [-6.1, -8.3, 27.24], [-3.37, -7.41, 27.24], [-3.86, -0.11, 27.13], [-1.43, -8.36, 27.13], [-4.36, -9.15, 25.09], [2.21, -10.18, 25.1], [-6.5, -1.09, 25.05], [-4.01, -0.13, 25.05], [-3.19, -7.42, 25.09], [-2.1, -1.05, 25.09], [-4.86, -1.91, 22.94], [-2.47, -10.19, 22.93], [-5.98, -8.35, 22.97], [-3.49, -7.35, 22.96], [-3.68, -0.18, 22.95], [-1.6, -8.28, 22.96], [-4.2, -9.24, 20.84], [2.09, -10.1, 20.89], [-6.6, -1.04, 20.82], [-3.87, -0.14, 20.84], [-3.34, -7.34, 20.83], [-2.0, -1.11, 20.82], [-4.84, -1.93, 18.77], [-2.42, -10.07, 18.89], [-5.99, -8.48, 18.75], [-3.53, -7.22, 18.72], [-3.61, -0.26, 18.7], [-1.65, -8.19, 18.69], [-0.23, -1.95, 29.2], [-2.97, -2.9, 29.2], [0.75, -4.75, 29.13], [-6.04, -3.71, 29.13], [-8.4, -0.26, 29.47], [-4.2, -4.59, 29.47], [-6.77, -5.67, 27.19], [-7.92, -2.8, 27.19], [-1.92, -1.06, 27.24], [-8.59, -0.17, 27.24], [-5.95, -3.73, 27.13], [-6.65, -1.12, 27.13], [-0.18, -1.91, 25.09], [-3.01, -2.94, 25.1], [0.81, -4.71, 25.05], [-6.1, -3.75, 25.05], [-8.41, -0.18, 25.09], [-4.19, -4.67, 25.09], [-6.99, -5.52, 22.95], [-7.73, -2.94, 22.96], [-1.79, -1.09, 22.96], [-8.69, -0.13, 22.99], [-5.81, -3.79, 22.94], [-6.79, -1.06, 22.93], [-0.07, -2.0, 20.88], [-3.14, -2.85, 20.8], [0.66, -4.7, 20.81], [-5.95, -3.77, 20.87], [-8.51, -0.11, 20.91], [-4.08, -4.74, 20.85], [-6.95, -5.59, 18.82], [-7.67, -2.93, 18.98], [-1.66, -1.16, 18.71], [-8.47, -0.19, 18.85], [-6.08, -3.77, 17.78], [-6.66, -1.03, 18.55], [-2.32, -5.57, 29.2], [-5.06, -6.52, 29.2], [-1.34, -8.37, 29.13], [1.27, -7.33, 29.13], [-1.09, -3.88, 29.47], [-6.29, -8.21, 29.47], [0.55, -9.29, 27.19], [-0.61, -6.42, 27.19], [-4.01, -4.68, 27.24], [-1.28, -3.79, 27.24], [1.36, -7.35, 27.13], [0.66, -4.74, 27.13], [-2.27, -5.53, 25.09], [-5.1, -6.56, 25.1], [-1.28, -8.33, 25.05], [1.22, -7.37, 25.05], [-1.1, -3.8, 25.09], [-6.28, -8.29, 25.09], [0.34, -9.15, 22.92], [-0.4, -6.56, 22.92], [-3.9, -4.71, 22.97], [-1.42, -3.77, 22.97], [1.52, -7.42, 22.96], [0.49, -4.67, 22.93], [-2.17, -5.61, 20.89], [-5.29, -6.44, 20.8], [-1.42, -8.28, 20.85], [1.33, -7.44, 20.85], [-1.21, -3.73, 20.87], [-6.15, -8.35, 20.85], [0.31, -9.19, 18.9], [-0.38, -6.59, 18.88], [-4.33, -4.58, 18.78], [-1.33, -3.86, 18.76], [1.55, -7.49, 18.7], [0.57, -4.66, 18.59]], "relaxed_positions_A": [[-3.13, -7.24, 6.53], [-4.71, -8.14, 8.73], [-4.7, -6.34, 9.91], [-3.14, -7.24, 11.21], [-4.71, -8.16, 12.53], [-4.68, -6.36, 13.86], [-3.12, -7.25, 15.15], [-4.7, -8.19, 16.32], [-4.7, -4.53, 6.53], [-6.27, -5.43, 8.73], [-6.27, -3.62, 9.91], [-4.71, -4.52, 11.21], [-6.27, -5.44, 12.52], [-6.27, -3.63, 13.83], [-4.63, -4.57, 15.07], [-6.14, -5.43, 16.28], [-6.27, -1.81, 6.53], [-7.84, -2.71, 8.73], [-7.84, -0.91, 9.91], [-6.27, -1.81, 11.21], [-7.84, -2.72, 12.52], [-7.87, -0.89, 13.87], [-6.29, -1.84, 15.16], [-7.82, -2.72, 16.3], [0.01, -7.24, 6.53], [-1.57, -8.14, 8.73], [-1.57, -6.34, 9.91], [-0.0, -7.24, 11.21], [-1.58, -8.14, 12.55], [-1.54, -6.34, 13.89], [-0.01, -7.21, 15.21], [-1.61, -8.14, 16.46], [-1.56, -4.53, 6.53], [-3.14, -5.43, 8.73], [-3.14, -3.62, 9.91], [-1.57, -4.52, 11.21], [-3.12, -5.44, 12.53], [-3.12, -3.63, 13.86], [-1.54, -4.52, 15.14], [-3.08, -5.45, 16.36], [-3.13, -1.81, 6.53], [-4.71, -2.71, 8.73], [-4.7, -0.91, 9.91], [-3.14, -1.81, 11.21], [-4.7, -2.71, 12.52], [-4.71, -0.91, 13.9], [-3.15, -1.79, 15.15], [-4.7, -2.81, 16.25], [-1.56, -9.96, 6.53], [-3.14, -10.86, 8.73], [-3.14, -9.05, 9.91], [-1.57, -9.96, 11.21], [-3.15, -10.86, 12.53], [-3.14, -9.08, 13.9], [-1.61, -9.96, 15.22], [-6.34, -0.08, 16.39], [-6.27, -7.24, 6.53], [1.57, -8.14, 8.73], [1.57, -6.34, 9.91], [-6.27, -7.24, 11.21], [1.55, -8.15, 12.55], [1.57, -6.33, 13.9], [-6.26, -7.26, 15.16], [1.55, -8.04, 16.46], [-7.83, -4.53, 6.53], [-0.0, -5.43, 8.73], [-0.0, -3.62, 9.91], [-7.84, -4.52, 11.21], [-0.0, -5.43, 12.54], [0.0, -3.6, 13.87], [-7.8, -4.51, 15.18], [0.03, -5.34, 16.39], [0.01, -1.81, 6.53], [-1.57, -2.71, 8.73], [-1.57, -0.91, 9.91], [-0.0, -1.81, 11.21], [-1.56, -2.7, 12.53], [-1.6, -0.9, 13.89], [-0.02, -1.79, 15.18], [-1.61, -2.68, 16.32], [1.57, -9.96, 6.53], [-0.0, -10.86, 8.73], [-0.0, -9.05, 9.91], [1.57, -9.96, 11.21], [-0.01, -10.84, 12.54], [-0.01, -9.05, 13.94], [1.48, -9.9, 15.25], [-3.24, -0.04, 16.48], [-4.7, -9.96, 6.53], [3.13, -10.86, 8.73], [-6.27, -9.05, 9.91], [-4.71, -9.96, 11.21], [3.12, -10.86, 12.53], [-6.29, -9.03, 13.89], [-4.73, -9.98, 15.16], [3.03, -10.82, 16.35], [-4.38, -9.18, 29.21], [2.29, -10.13, 29.21], [-6.53, -1.12, 29.14], [-3.92, -0.08, 29.14], [-3.15, -7.49, 29.48], [-2.08, -0.95, 29.48], [-4.65, -2.03, 27.2], [-2.67, -10.03, 27.2], [-6.07, -8.28, 27.26], [-3.34, -7.4, 27.25], [-3.83, -0.09, 27.14], [-1.4, -8.35, 27.14], [-4.33, -9.13, 25.1], [2.24, -10.17, 25.11], [-6.47, -1.08, 25.06], [-3.98, -0.12, 25.06], [-3.16, -7.4, 25.1], [-2.07, -1.04, 25.1], [-4.81, -1.93, 22.93], [-2.46, -10.14, 22.92], [-6.0, -8.34, 22.99], [-3.44, -7.33, 22.98], [-3.68, -0.18, 22.96], [-1.54, -8.26, 22.97], [-4.18, -9.22, 20.84], [2.12, -10.08, 20.9], [-6.59, -1.04, 20.85], [-3.83, -0.12, 20.84], [-3.3, -7.34, 20.84], [-1.97, -1.09, 20.84], [-4.84, -1.92, 18.78], [-2.38, -10.07, 18.89], [-5.98, -8.45, 18.76], [-3.52, -7.28, 18.71], [-3.56, -0.24, 18.67], [-1.62, -8.16, 18.66], [-0.2, -1.94, 29.21], [-2.94, -2.89, 29.21], [0.78, -4.74, 29.14], [-6.01, -3.7, 29.14], [-8.37, -0.25, 29.48], [-4.17, -4.57, 29.48], [-6.74, -5.65, 27.2], [-7.89, -2.79, 27.2], [-1.89, -1.04, 27.26], [-8.56, -0.16, 27.25], [-5.92, -3.71, 27.14], [-6.62, -1.11, 27.14], [-0.15, -1.89, 25.1], [-2.98, -2.93, 25.11], [0.84, -4.7, 25.06], [-6.07, -3.74, 25.06], [-8.38, -0.16, 25.1], [-4.16, -4.66, 25.1], [-6.94, -5.53, 22.93], [-7.73, -2.9, 22.95], [-1.77, -1.08, 22.99], [-8.62, -0.11, 23.0], [-5.79, -3.79, 22.97], [-6.73, -1.05, 22.96], [-0.04, -1.99, 20.91], [-3.17, -2.8, 20.82], [0.63, -4.7, 20.82], [-5.9, -3.76, 20.9], [-8.49, -0.12, 20.92], [-4.02, -4.71, 20.84], [-6.9, -5.58, 18.83], [-7.58, -2.95, 19.04], [-1.61, -1.14, 18.74], [-8.45, -0.17, 18.84], [-6.08, -3.72, 17.78], [-6.64, -1.01, 18.58], [-2.29, -5.56, 29.21], [-5.03, -6.51, 29.21], [-1.31, -8.36, 29.14], [1.3, -7.32, 29.14], [-1.06, -3.87, 29.48], [-6.26, -8.2, 29.48], [0.58, -9.28, 27.2], [-0.58, -6.41, 27.2], [-3.98, -4.66, 27.26], [-1.25, -3.78, 27.25], [1.39, -7.33, 27.14], [0.69, -4.73, 27.14], [-2.24, -5.51, 25.1], [-5.07, -6.55, 25.11], [-1.25, -8.32, 25.06], [1.25, -7.36, 25.06], [-1.07, -3.78, 25.1], [-6.25, -8.28, 25.1], [0.39, -9.17, 22.92], [-0.41, -6.51, 22.92], [-3.9, -4.69, 22.98], [-1.37, -3.75, 22.98], [1.52, -7.4, 22.98], [0.54, -4.65, 22.95], [-2.1, -5.62, 20.88], [-5.23, -6.44, 20.81], [-1.41, -8.29, 20.85], [1.4, -7.41, 20.86], [-1.25, -3.72, 20.89], [-6.12, -8.33, 20.86], [0.35, -9.18, 18.95], [-0.33, -6.58, 18.88], [-4.3, -4.57, 18.76], [-1.15, -3.77, 18.81], [1.58, -7.52, 18.68], [0.65, -4.69, 18.54]], "largest_force_eV_per_A": 0.05}, "run_times": ["structure search with the learned potential PET-MAD and D3 (204 atoms): 406 s on 16 vCPUs (AMD EPYC).", "r²SCAN+rVV10 relaxation of a slab in our DFT code, 5 runs (96 to 204 atoms): 145 to 1,217 s each on 16 vCPUs (Intel Xeon).", "r²SCAN+rVV10 single point of a slab in our DFT code, 2 runs (204 atoms): 212 to 213 s each on 60 vCPUs (AMD EPYC).", "r²SCAN+rVV10 single point of a slab in our DFT code, 3 runs (96 to 108 atoms): 81 to 218 s each on 16 vCPUs (Intel Xeon)."]}